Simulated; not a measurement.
{"formula": "Ga2GeTe", "space_group": "I-42d", "property": "point defect", "of": {"defect": "Mg on Ga's site"}, "method": {"name": "DD-RSH-CAM supercell at one k-point, with the atoms held where r²SCAN+rVV10 left them after a search in PBEsol, and corrected for its size", "program": "VASP 6.6.1, with our DFT code for the band gap and the permittivities, and pydefect 0.10.1 for the correction", "known_error": "Four deep acceptors' levels were 0.4 to 1.2 eV deeper than measured."}, "notes": ["Charges from +1 to −1 were calculated, in a supercell of 48 atoms whose images lie 11.1 Å apart. There, at one mean-value k-point, away from Γ, VASP relaxed seven defect structures with PBEsol, and then, with r²SCAN+rVV10, the best at each charge that the defect held. A relaxation stops, often at its first step in the second functional, once it is predicted to gain under 4 meV more in the first or 8 meV in the second, and that gain is counted. One that runs out of steps may have up to 50 meV left. The size correction (after Kumagai and Oba) uses a static permittivity of 15.7 to 16.3 by axis.", "Only the nearest neighbours are listed, so longer bonds may be left out.", "The remaining notes are on the crystal's structure and ground state.", "Without spin–orbit coupling, a narrow gap in r²SCAN+rVV10 of a compound of Sb, Te, Hg or Tl can be too wide as well as too narrow.", "With spin–orbit coupling a gap in r²SCAN+rVV10 is usually too narrow, so it needn't be nearer the real one than the gap without."], "caution": "Some of these results are doubtful; see the notes after them.", "structure": {"cell": {"a": 5.934, "c": 11.879}, "sites": [["Ga", "8d", 0.2056, 0.25, 0.125], ["Ge", "4a", 0, 0, 0], ["Te", "4b", 0, 0, 0.5]], "relaxed_in": "r²SCAN+rVV10", "starting_structure": "a calculated one from the Alexandria database"}, "values": {"host_band_gap_eV": 1.26, "stable_charges": [0, -1], "transition_levels": [{"charges": "0/-1", "above_valence_band_eV": null, "below_conduction_band_eV": null}]}, "ground_state": {"method": "r²SCAN+rVV10", "program": "our DFT code", "energy_above_hull_meV_per_atom": 0, "magnetic_order": "none"}, "notes_on_the_results": {"notes": ["VASP then ran DD-RSH-CAM on three of the defect's structures and on the perfect cell, with the atoms held. Those are the states that were stable in r²SCAN or might become so, and the hybrid hasn't tested any other charge. The valence-band top is the perfect cell's highest level, moved by r²SCAN's step from its k-point to the true top, and the gap of 1.3 eV is DD-RSH-CAM's by our DFT code. These values leave out spin–orbit coupling, which narrows the ground state's gap by 0.17 eV. DD-RSH-CAM's share of exact exchange falls from 100% at short range to 7% at long range, which is the inverse of the crystal's electronic permittivity, and is half way between at 0.4 Å.", "A carrier is widely spread in the hybrid. In so small a cell its exchange with itself and the size correction then make its level too deep, so that isn't settled. In our tests such acceptors came out 0.15 to 0.35 eV deeper than measured.", "As the Fermi level rises through the gap, the defect's charge goes from 0 to −1. (0/−1) isn't settled, and came out 0.19 eV above the valence-band top and 1.07 eV below the conduction-band bottom. No positive state was found to be stable in the gap (though the crossing (+1/0) lies only 0.19 eV inside the valence band).", "Counting from the valence-band top, the study from r²SCAN+rVV10's energies, in HSE06's gap of 1.1 eV, has (0/−1) shallow, about 0.015 eV from the valence-band top by a hydrogen-like model.", "At a charge of −1, it has 2 Ge at 2.53 Å and 2 Te at 2.76 Å, where Ga had 2 Ge at 2.43 Å and 2 Te at 2.73 Å. At a charge of 0, with one unpaired electron and 31% of the atoms' spin on one Ge, it has 2 Ge at 2.55 to 2.63 Å and 2 Te at 2.77 Å, where Ga had 2 Ge at 2.43 Å and 2 Te at 2.73 Å.", "At a charge of 0 a carrier has a wide orbital, which in so small a cell gains up to 0.13 eV too much by exchange with itself, so it may be bound that much less."]}, "run_times": {"this_property": ["Our DFT code, r²SCAN DFPT permittivity and Born charges with their ground state (8 atoms, 200 k-points, further k-points of its own for the field's response): 8.3 min on 4 vCPUs (Intel Xeon Platinum 8259CL).", "Our DFT code, RPA@r²SCAN dielectric matrix at one q-point with its ground state (8 atoms, 4 k-points, 873 empty bands, 150 eV screening cutoff): 18 s on 16 vCPUs (AMD EPYC).", "Our DFT code, DD-RSH-CAM single point (8 atoms, 75 k-points): 37 s on 16 vCPUs (AMD EPYC).", "Our DFT code, DD-RSH-CAM's screened stand-in single point with band energies (8 atoms, 75 k-points, bands at 3 k-points): 78 s on 16 vCPUs (AMD EPYC).", "Our DFT code, r²SCAN single point, 2 runs (8 atoms): 12 s (75 k-points) and 16 s (200 k-points) on 4 vCPUs (Intel Xeon).", "Our DFT code, r²SCAN single point with band energies, 3 runs (8 atoms): from 6 s (5×5×5 k-mesh, bands at 4 k-points) to 23 s (147 k-points, bands at 3 k-points) on 4 vCPUs, summing to 51 s.", "Our DFT code, HSE06 single point with band energies (8 atoms, 75 k-points, bands at 3 k-points): 58 s on 16 vCPUs (AMD EPYC).", "Our DFT code, r²SCAN DFPT Γ-point phonons, permittivity and Born charges with their ground state (8 atoms, 200 k-points, further k-points of its own for the field's response): 3.3 min on 4 vCPUs (AMD EPYC 9R45).", "pydefect, finite-size charge corrections, 8 runs: 2 to 3 s each on 4 vCPUs, summing to 19 s.", "Its runs, timed or not, include those on the perfect crystal, and the semilocal search for the defect's structures."]}}